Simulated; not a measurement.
{"formula": "Yb4(AsO2)2(AsO3)(AsO4)", "space_group": "P1", "property": "orbital make-up of the electronic states", "method": {"name": "r²SCAN, with Löwdin's projections of the states", "program": "our DFT code", "known_error": "In our tests on 61 crystals, our DFT code and VASP agreed within 0.05 eV on a centre and 1 point on a share nine times in ten, but another choice of orbitals often changes a share by 10 to 60% of itself, and typically moves a centre by 0.1 eV, or by 0.3 for an early metal's d and 0.7 for a metal's p."}, "notes": ["Our DFT code projects the states on free atoms' orbitals, made orthogonal by Löwdin's method, and our own script averages over energy, so counts and shares are approximate.", "A shell's centre is the mean energy of the middle 80% of its filled states, over all its element's atoms, and its marks are the means around their 10% and 90% points. Its count includes its share of the bonds, so a formally empty shell has one too.", "What a shell has below the lowest energy that is counted, as in the 2s bands of N, O and F, is left out, so its count can be short.", "Energies are from the Fermi level, and states are counted down to −12 eV, or −17 for As 4s. A shell may have gaps between its marks, so its centre is a mean and needn't be a level. Weight in a distant band can pull a mark far out, and the centre too.", "Densities of states are of both spins, and are converged to about 5%, except beside narrow peaks and in dips. Those at the Fermi level are averaged over about 0.1 eV, so beside a steep edge they take in its tail.", "The rest of the states lies in shells that aren't named, such as most elements' outer s, or in no orbital, as between the atoms. Most metals' empty p shells aren't projected on, so their neighbours' counts and shares take in part of that weight.", "The d shell of Yb is wide enough to take in part of the neighbours' states, so its weight in the filled states and at the Fermi level can be too high.", "These states are calculated without spin–orbit coupling, which would split Yb 4f.", "The remaining notes are on the crystal's structure and ground state.", "r²SCAN binds trivalent Yb too weakly, by about 0.6 eV for each Yb atom beyond its usual error, and divalent YbCl₂ by 0.4, in our tests against measurement. It also puts Yb's filled 4f levels too high, which narrows the gap of a compound of divalent Yb or closes it.", "r²SCAN can give a metal moments that are too large, or that the real one lacks, and can choose the wrong order."], "caution": "The crystal's structure or ground state is in some doubt; see the notes after the results.", "values": {"filled_shells": {"Yb 5d": {"electrons_per_atom": 1.1, "centre_eV": -5.41, "lower_mark_eV": -9.3, "upper_mark_eV": -2.2}, "Yb 4f": {"electrons_per_atom": 13.4, "centre_eV": -1.17, "lower_mark_eV": -1.8, "upper_mark_eV": -0.6}, "As 4s": {"electrons_per_atom": 1.1, "centre_eV": -9.56, "lower_mark_eV": -11.3, "upper_mark_eV": -2.7}, "As 4p": {"electrons_per_atom": 1.8, "centre_eV": -5.19, "lower_mark_eV": -7.7, "upper_mark_eV": -0.7}, "O 2p": {"electrons_per_atom": 4.9, "centre_eV": -4.96, "lower_mark_eV": -7.9, "upper_mark_eV": -3.0}}, "states_at_the_fermi_level_per_eV_per_atom": 0.65, "mean_states_per_eV_per_atom_in_ranges_from_the_fermi_level": {"−1.5 to 0 eV": 1.67, "−0.3 to 0 eV": 0.36, "0 to 0.3 eV": 0.45, "0 to 1.5 eV": 0.14}, "shares_at_the_fermi_level_percent": {"Yb 4f": 90, "O 2p": 4, "As 4p": 4, "Yb 5d": 1, "the rest": 1}, "states_at_the_fermi_level_per_eV_per_atom_of_its_element": {"Yb 5d": 0.035, "Yb 4f": 2.77, "As 4s": 0.006, "As 4p": 0.11, "O 2p": 0.044}}, "structure": {"cell": {"a": 5.504, "b": 6.176, "c": 8.007, "alpha": 91.29, "beta": 91.89, "gamma": 93.81}, "sites": [["Yb", "1a", 0, 0, 0], ["Yb", "1a", 0.0243, 0.9943, 0.4929], ["Yb", "1a", 0.4584, 0.5474, 0.4976], ["Yb", "1a", 0.4901, 0.5117, 1.0254], ["As", "1a", 0.4613, 1.0505, 0.7492], ["As", "1a", 0.5244, 1.0188, 0.2546], ["As", "1a", 0.9641, 0.5117, 0.7502], ["As", "1a", 0.9392, 0.3908, 0.2723], ["O", "1a", 0.083, 0.6366, 0.5762], ["O", "1a", 0.1342, 0.6448, 0.9062], ["O", "1a", 0.2055, 0.9373, 0.2477], ["O", "1a", 0.2555, 0.4699, 0.2522], ["O", "1a", 0.3828, 0.2105, 0.5781], ["O", "1a", 0.3463, 0.189, 0.9211], ["O", "1a", 0.6326, 0.8654, 0.4262], ["O", "1a", 0.6372, 0.8511, 0.0937], ["O", "1a", 0.6739, 0.5878, 0.7618], ["O", "1a", 0.8483, 0.3226, 0.0608], ["O", "1a", 0.9403, 0.2396, 0.7172]], "relaxed_in": "r²SCAN", "starting_structure": "a calculated one from the Open Quantum Materials Database"}, "ground_state": {"method": "r²SCAN", "program": "our DFT code", "energy_above_hull_meV_per_atom": 201, "magnetic_order": "antiferromagnetic", "kind_of_order_is_decided_in_this_method": false}, "notes_on_the_results": {"notes": ["Within 1.5 eV of the Fermi level the density of states, per eV and atom and averaged over about 0.1 eV, is highest (3.89) at −1.25 eV. It stays above half of that from −1.48 to −1.02 eV. Within 1.5 eV of the Fermi level it is lowest (0.000) at +1.45 eV.", "The remaining notes are on the crystal's structure and ground state.", "The crystal's relaxation moved far from the starting structure.", "The magnetic order is undecided, since the lowest states are too close to rank with confidence.", "With an open 4f shell on Yb, the crystal may really have a gap: in our tests r²SCAN left none in NaYbS₂, to which HSE06 gave 2.2 eV."]}, "run_times": {"this_property": ["Our DFT code, r²SCAN single point with density of states, with its SCF unconverged (38 atoms, 5×5×5 k-mesh, 648-point k-mesh for the density of states, spin-polarised): 19 min on 16 vCPUs (Intel Xeon).", "Our DFT code, r²SCAN single point with density of states (38 atoms, 5×5×5 k-mesh, 648-point k-mesh for the density of states, spin-polarised): 60 min on 32 vCPUs (Intel Xeon).", "Together these used 37 vCPU-hours."]}}